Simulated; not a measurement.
{"title": "Dissociative adsorption, on bare α-quartz SiO₂(0001), closed by siloxane bridges: SiH₂(NEt₂)₂ dissociates at its bond to NEt₂", "sort": "dissociative adsorption", "process": "Steps of this sort occur in chemical vapour and atomic layer deposition. These molecules and this surface are one of many combinations that were calculated for comparison, and need not be a working process.", "equation": "SiH₂(NEt₂)₂ → SiH₂(NEt₂)* + NEt₂*", "notation": "A star marks what is bound to the surface. NEt₂ is diethylamido.", "surface": "bare α-quartz SiO₂(0001), closed by siloxane bridges", "molecules": ["SiH₂(NEt₂)₂, bis(diethylamino)silane (BDEAS)"], "series": [{"series": "on several surfaces: SiH₂(NEt₂)₂ dissociates at its bond to NEt₂", "what_changes": "the surface", "here": "bare α-quartz SiO₂(0001), closed by siloxane bridges"}, {"series": "on bare α-quartz SiO₂(0001), closed by siloxane bridges: SiH₂L₂ dissociates at its bond to L", "what_changes": "the ligand L", "here": "NEt₂"}], "method": {"slab": "The slab was cut from the bulk crystal, with five planes of Si. Its lowest layers are held at the bulk's places, and their cut bonds are capped with OH. Its top was annealed with the learned potential PET-MAD-S 1.6, and r²SCAN+rVV10 then chose among several forms. The cell has r²SCAN+rVV10's own lattice constants. Its highest filled level lies at its back. For this record DFT relaxed all but the 56 held atoms of the slab's 126 (Si₃₅H₁₄O₇₇), in a periodic cell of 12.88 by 12.88 Å at 120° (1.44 nm²) that is 27.5 Å high. Any DFT that went into making the slab beforehand, as for its lattice constants, was done in our DFT code, another plane-wave PAW code.", "dft": "Plane-wave PAW DFT in VASP 6.6.1, with a cutoff of 500 eV, the Γ point alone, Gaussian smearing of 0.01 eV and a dipole correction. Each gas is one molecule in a box, at the same cutoff. The PAW datasets are VASP's C_GW_new, H_GW, N_GW_new, O_GW_new and Si, whose projectors are applied in real space on slabs. Structures were converged on r²SCAN+rVV10's own forces, to 0.03 eV/Å unless a doubt says otherwise, by our optimiser, in which a learned potential only chooses the next point. Each energy is then a single point from a fresh start, with its total moment held at a whole number. Where a closed shell on a slab had orbitals that polarise easily, or a narrow gap, a start with opposed moments was tried too, and a triplet if that won, if the gap was narrow or, in r²SCAN+rVV10, if one atom had filled and empty levels close together. A molecule with a small gap was tried at other total moments. Other methods began from r²SCAN+rVV10's moments, and on a slab kept an open shell's total. The lowest state is given, and that search can miss a lower one. The values in HSE06-D3(BJ), rev-vdW-DF2 and RPBE are such single points on r²SCAN+rVV10's structures, and not those methods' own minima or saddles. RPBE has no dispersion term, so can put a state that dispersion binds, as it does a large adsorbed molecule, far too high. Short launches in RPBE start each run, seed its spins, and print the charges of r²SCAN+rVV10's orbitals, which they then hold still. Their energies and forces, of which VASP can warn, aren't used.", "search": "Paths were searched with the potential PET-MAD (PET-MAD-S 1.6, learned from r²SCAN without spin), with D3(BJ) added. From 4 choices of reacting atoms it relaxed 224 poses with the bonds half made, tried to climb from 44 of them to saddles, and drove the bonds from 52 other starts, and found 22 paths, repeats included. A second learned potential made 178 further searches for saddles and relaxed 200 poses of the adsorbed gas. The path that is given began as the second potential's proposal. 5 of the lowest paths were then tried in DFT. The record gives one that runs downhill from the gas if there is one, and otherwise the lowest, preferring those without side reactions. Each saddle has a negative curvature in DFT, and was followed down on both sides. A lower path, or another reaction altogether, may exist. Any barrier between the gas and the path's start wasn't searched for in DFT.", "clusters": "A value “on a cluster” is the slab's in HSE06-D3(BJ), plus the named method's less HSE06-D3(BJ)'s on C8H30N2O7Si5, which is cut from each structure around the reacting atoms, with H on its 8 cut bonds. A gas is its own cluster. Those runs are PySCF's, all-electron and scalar-relativistic (X2C), with density fitting and no counterpoise correction. The functionals are in x2c-TZVPPall with added diffuse functions, and the VV10 and rVV10 terms are evaluated on densities that were converged without them. Whatever the cluster leaves out, such as most of a molecule's binding by dispersion, stays the hybrid's. As a test of the cut, the change from r²SCAN+rVV10 to HSE06-D3(BJ) in the barrier differs by 0.04 eV between cluster and slab, or 1% of that value. In six other cases, ωB97M-V's values on a cluster lay a mean 0.07 eV (6%) from its values on the whole slab in our DFT code, mostly binding more, and 0.19 eV (25%) for one adsorption.", "zero_point_terms": "They are harmonic, from the vibrations of 17 atoms at and around the reacting bonds, with all the others held. Each is for r²SCAN+rVV10's own states, and needn't suit a method whose value is between others. None is given for a value whose free molecule isn't wholly among those atoms. DFT's are from central differences of 0.03 Å, which soften the turning of an X–H, so that a free H₂'s or HF's reads up to about 200i cm⁻¹. "}, "known_errors": ["This sort of step missed our check against measurements. Against 2 measured activation energies of water's and methanol's sticking on Si(001), with zero-point terms added, r²SCAN+rVV10 was off by 0.45 eV on average (123% of their mean size), and too low in each. On the same structures the error was 0.27 eV (74%) in HSE06-D3(BJ), 0.33 eV (92%) in rev-vdW-DF2, 0.15 eV (40%) in RPBE. An apparent activation energy of sticking is only a rough measure of the saddle's energy from the gas. No precursor was checked. These checks, and any counts of repeated searches, are from calculations in our DFT code, another code. On our DFT code's structures for 81 cases, VASP's barriers and energies differed from that code's by a mean 0.016 eV in r²SCAN+rVV10 (1.4% of their mean size), by 0.009 eV or less in HSE06-D3(BJ) and RPBE (under 1%), and by 0.031 eV in rev-vdW-DF2 (3%). In the 38 quickest of 64 cases that were repeated whole, r²SCAN+rVV10's values differed by a median 0.013 eV (1%). But three of those searches ended with another path or site, and had values up to fourfold, or 1.5 eV, apart.", "In 97 random steps of this kind, searched with one potential, a second search with twice the tries found a path more than 0.1 eV lower, or one with no barrier, in 16, where barriers averaged 0.9 eV. Three slower ones hadn't ended, and neither search can find a mechanism that wasn't among its routes.", "In our DFT code, a finer k-mesh moved barriers and reaction energies by under 0.01 eV on average (under 1%), and by 0.17 eV at most.", "Energies are electronic ones, extrapolated to no smearing, with no zero-point, thermal or entropy terms and no spin–orbit coupling. They hold for this slab and coverage, and the slab's size wasn't varied for this case."], "doubts": ["This face is a dense and perfect network, which holds both Si atoms of an opened bridge close together. So a high energy here is probably mostly strain, and says little about an amorphous film's siloxane bridges.", "Some of these results are doubtful; see the notes after them."], "reacting_bonds": {"site_and_mechanism": "with the molecule's Si brought to an O atom bonded to two Si, and its N to a Si atom bonded to four O, across the bond between those", "bonds_to_form": ["Si127–O76", "N147–Si69"], "bonds_to_break": ["Si127–N147", "O76–Si69"]}, "outcome": "One saddle was found on the path.", "values": [{"quantity": "barrier", "definition": "The energy of the saddle less that of the path's start.", "eV": {"r²SCAN+rVV10": 3.7, "HSE06-D3(BJ)": 3.75, "rev-vdW-DF2": 3.52, "RPBE": 4.43, "ωB97M-V on a cluster": 3.61}, "agreement": "The slab's 3 methods with dispersion span 0.23 eV, or 6% of r²SCAN+rVV10's value.", "zero_point_term_to_add_eV": {"r²SCAN+rVV10": -0.01}}, {"quantity": "saddle's energy from the gas", "definition": "The energy of the saddle less that of the reactants apart. It's negative where the saddle lies below the gas's level.", "eV": {"r²SCAN+rVV10": 3.11, "HSE06-D3(BJ)": 3.04, "rev-vdW-DF2": 2.96, "RPBE": 4.79, "ωB97M-V on a cluster": 2.92}, "agreement": "The slab's 3 methods with dispersion agree on the sign, and span 0.15 eV, or 5% of r²SCAN+rVV10's value. RPBE, without dispersion, has the same sign as r²SCAN+rVV10."}, {"quantity": "reverse barrier", "definition": "The energy of the saddle less that of the path's end.", "eV": {"r²SCAN+rVV10": 0.01, "HSE06-D3(BJ)": 0.02, "rev-vdW-DF2": -0.01, "RPBE": 0.03, "ωB97M-V on a cluster": 0.0}, "agreement": "The slab's 3 methods with dispersion lie on both sides of zero, and span 0.03 eV.", "zero_point_term_to_add_eV": {"r²SCAN+rVV10": -0.01}}, {"quantity": "largest rise", "definition": "Each method's own largest rise from one state to a later one, between the reactants and the products, among the states that it calculated. In r²SCAN+rVV10 it's from the path's start to the saddle.", "eV": {"r²SCAN+rVV10": 3.7, "HSE06-D3(BJ)": 3.75, "rev-vdW-DF2": 3.52, "RPBE": 4.79, "ωB97M-V on a cluster": 3.61}, "agreement": "The slab's 3 methods with dispersion span 0.23 eV, or 6% of r²SCAN+rVV10's value.", "zero_point_term_to_add_eV": {"r²SCAN+rVV10": -0.01}}, {"quantity": "adsorption energy", "definition": "The energy of the path's start less that of the reactants apart. It's negative where the gas binds, before it reacts. Only places near the reacting sites were searched.", "eV": {"r²SCAN+rVV10": -0.59, "HSE06-D3(BJ)": -0.71, "rev-vdW-DF2": -0.55, "RPBE": 0.37, "ωB97M-V on a cluster": -0.69}, "agreement": "The slab's 3 methods with dispersion agree on the sign, and span 0.16 eV, or 27% of r²SCAN+rVV10's value. RPBE, without dispersion, has the opposite sign to r²SCAN+rVV10."}, {"quantity": "reaction energy"}], "notes": ["A separate search over sites and conformers found no product of this equation alone that lies more than 0.05 eV below this path's.", "No rate is given, since the barrier or the vibrations that were calculated don't support one.", "HSE06-D3(BJ)'s exact exchange is on VASP's coarser grid (PRECFOCK = Fast). "], "states": {"about": "All of these are r²SCAN+rVV10's, unless a key names another method. An atom's number is its place in the cell, and a bonded neighbour is any atom within about 1.3 times the sum of the covalent radii, which at a saddle can be a mere contact. Energies count from the surface before the step, with any arriving gas far away. An imaginary wavenumber is from DFT's curvature along a direction that the optimiser's model gave, so its size is roughly a lower limit. A slab's gap and edges are those of the whole thin slab at its k-points, surface states and underside included, so they aren't the material's own. Where a molecule has no bound empty level, its LUMO is a state of its box. The dipole is the whole cell's, and is positive where its positive end is on top. Bader's charges are from VASP's smooth valence density, in basins that critic2 found, and in tests lay up to 0.23 e from those of our DFT code (about 6% of Si's, and 10% of H's). ", "in_order": [{"state": "the surface before the step", "is": "a minimum", "lengths_Å": {"O76–Si69": 1.6}, "bonded_neighbours_Å": {"Si69": "O76 1.60, O125 1.61, O81 1.61, O60 1.62", "O76": "Si69 1.60, Si91 1.61"}, "bader_charges_e": {"Si69": 3.24, "O76": -1.62}, "gap_eV": {"r²SCAN+rVV10": 6.52, "HSE06-D3(BJ)": 7.71}, "band_edges_from_the_vacuum_eV": {"r²SCAN+rVV10": {"highest_filled": -8.78, "lowest_empty": -2.26}, "HSE06-D3(BJ)": {"highest_filled": -9.72, "lowest_empty": -2.01}}, "dipole_e_Å": -0.37}, {"state": "the arriving gas", "is": "a molecule of SiC₈H₂₂N₂", "lengths_Å": {"Si127–N147": 1.71}, "bonded_neighbours_Å": {"Si127": "H128 1.49, H129 1.49, N132 1.71, N147 1.71", "N147": "C146 1.46, C148 1.46, Si127 1.71"}, "bader_charges_e": {"Si127": 2.86, "N147": -1.55}, "homo_lumo_gap_eV": {"r²SCAN+rVV10": 4.8, "HSE06-D3(BJ)": 5.16}}, {"state": "the path's start", "is": "a minimum", "energy_eV": -0.59, "lengths_Å": {"Si127–O76": 4.18, "N147–Si69": 4.73, "Si127–N147": 1.71, "O76–Si69": 1.6}, "bonded_neighbours_Å": {"Si69": "O76 1.60, O125 1.61, O81 1.61, O60 1.62", "O76": "Si69 1.60, Si91 1.61", "Si127": "H128 1.49, H129 1.49, N132 1.71, N147 1.71", "N147": "C148 1.45, C146 1.46, Si127 1.71"}, "bader_charges_e": {"Si69": 3.24, "O76": -1.62, "Si127": 2.86, "N147": -1.57, "sum over the atoms from the gas": 0.03}, "gap_eV": {"r²SCAN+rVV10": 2.82, "HSE06-D3(BJ)": 3.72}, "dipole_e_Å": -0.3}, {"state": "the saddle", "is": "a saddle", "energy_eV": 3.11, "lengths_Å": {"Si127–O76": 1.68, "N147–Si69": 1.73, "Si127–N147": 3.81, "O76–Si69": 2.76}, "angles_deg": {"N147–Si127–O76": 69, "Si69–O76–Si127": 112, "Si127–N147–Si69": 74, "O76–Si69–N147": 102}, "bonded_neighbours_Å": {"Si69": "O125 1.60, O81 1.65, O60 1.77, N147 1.73, Si88 2.54", "O76": "Si91 1.61, Si127 1.68", "Si127": "H129 1.47, H128 1.48, O76 1.68, N132 1.71", "N147": "C146 1.47, C148 1.47, Si69 1.73"}, "bader_charges_e": {"Si69": 3.15, "O76": -1.63, "Si127": 2.9, "N147": -1.52, "sum over the atoms from the gas": 0.17}, "gap_eV": {"r²SCAN+rVV10": 3.63, "HSE06-D3(BJ)": 4.58}, "dipole_e_Å": 0.21}, {"state": "the path's end", "is": "a minimum", "lengths_Å": {"Si127–O76": 1.66, "N147–Si69": 1.72, "Si127–N147": 4.09, "O76–Si69": 3.02}, "bonded_neighbours_Å": {"Si69": "O125 1.60, O81 1.65, O60 1.75, N147 1.72, Si88 2.54", "O76": "Si91 1.60, Si127 1.66", "Si127": "H129 1.47, H128 1.48, O76 1.66, N132 1.70", "N147": "C146 1.47, C148 1.47, Si69 1.72"}, "bader_charges_e": {"Si69": 3.16, "O76": -1.62, "Si127": 2.9, "N147": -1.52, "sum over the atoms from the gas": 0.16}, "gap_eV": {"r²SCAN+rVV10": 3.62, "HSE06-D3(BJ)": 4.58}, "dipole_e_Å": 0.21}]}, "structures": {"about": "Positions in Å of the reacting groups and the atoms that hold them, with the vacuum along +z. The slab is periodic in its plane, so two bonded atoms may be printed a cell apart. The minima and saddles are r²SCAN+rVV10's.", "the path's start": "O60 6.78 5.02 11.69; Si69 6.91 5.10 13.30; O76 7.96 6.26 13.68; O81 5.45 5.39 13.92; Si88 4.19 4.62 13.28; Si91 7.87 7.81 13.27; O125 7.43 3.68 13.85; Si127 6.60 5.74 17.59; H128 7.26 5.51 16.28; H129 6.94 4.64 18.54; C130 7.43 9.47 16.93; C131 8.05 8.11 17.23; N132 7.22 7.26 18.07; C133 6.96 7.74 19.42; C134 8.20 7.81 20.31; H135 6.43 9.34 16.51; H136 7.35 10.09 17.82; H137 8.05 10.01 16.20; H138 8.23 7.56 16.30; H139 9.05 8.25 17.68; H140 6.48 8.73 19.39; H141 6.22 7.07 19.88; H142 8.93 8.52 19.93; H143 8.68 6.83 20.37; H144 7.93 8.12 21.32; C145 3.59 7.83 17.63; C146 4.18 6.72 16.77; N147 4.89 5.70 17.54; C148 4.07 4.64 18.10; C149 3.62 3.60 17.08; H150 4.39 8.37 18.15; H151 2.91 7.43 18.38; H152 3.03 8.55 17.02; H153 3.38 6.25 16.19; H154 4.86 7.16 16.03; H155 4.65 4.14 18.88; H156 3.20 5.08 18.60; H157 3.00 4.05 16.30; H158 4.48 3.13 16.60; H159 3.02 2.82 17.56", "the saddle": "O60 6.31 4.32 12.15; Si69 6.26 4.47 13.91; O76 7.99 6.53 14.52; O81 5.16 5.70 13.76; Si88 3.92 4.93 13.03; Si91 7.90 7.80 13.54; O125 7.80 4.06 14.00; Si127 8.64 6.36 16.06; H128 9.96 7.02 15.99; H129 8.78 4.93 16.38; C130 5.73 8.66 17.07; C131 7.24 8.46 17.15; N132 7.63 7.06 17.24; C133 7.58 6.48 18.58; C134 8.76 6.86 19.47; H135 5.33 8.13 16.21; H136 5.24 8.27 17.97; H137 5.49 9.72 16.99; H138 7.71 8.91 16.27; H139 7.65 9.02 18.01; H140 6.64 6.78 19.06; H141 7.54 5.39 18.49; H142 8.84 7.95 19.58; H143 9.70 6.49 19.06; H144 8.64 6.44 20.48; C145 4.77 4.86 17.51; C146 4.57 4.20 16.15; N147 5.82 3.87 15.47; C148 6.63 2.92 16.25; C149 5.85 1.74 16.82; H150 5.36 5.78 17.38; H151 5.29 4.22 18.22; H152 3.80 5.12 17.94; H153 3.94 3.30 16.26; H154 3.99 4.90 15.55; H155 7.43 2.54 15.62; H156 7.12 3.45 17.08; H157 5.19 2.03 17.64; H158 5.25 1.24 16.06; H159 6.56 1.01 17.22", "the path's end": "O60 6.27 4.21 12.13; Si69 6.26 4.39 13.87; O76 8.12 6.64 14.62; O81 5.19 5.65 13.79; Si88 3.92 4.94 13.05; Si91 7.97 7.84 13.58; O125 7.84 4.25 13.95; Si127 8.78 6.47 16.13; H128 10.03 7.27 16.11; H129 9.05 5.05 16.41; C130 5.70 8.50 17.12; C131 7.21 8.41 17.27; N132 7.69 7.03 17.32; C133 7.61 6.38 18.63; C134 8.72 6.77 19.59; H135 5.37 7.99 16.21; H136 5.18 8.05 17.97; H137 5.38 9.55 17.06; H138 7.69 8.92 16.42; H139 7.53 8.96 18.16; H140 6.63 6.61 19.07; H141 7.62 5.29 18.48; H142 8.76 7.86 19.74; H143 9.69 6.46 19.21; H144 8.57 6.31 20.57; C145 4.87 4.68 17.45; C146 4.64 3.96 16.13; N147 5.88 3.69 15.39; C148 6.81 2.85 16.17; C149 6.17 1.63 16.83; H150 5.42 5.61 17.26; H151 5.44 4.09 18.17; H152 3.91 4.92 17.91; H153 4.09 3.02 16.30; H154 3.98 4.59 15.54; H155 7.61 2.52 15.52; H156 7.29 3.46 16.95; H157 5.54 1.90 17.68; H158 5.57 1.06 16.12; H159 6.96 0.98 17.20"}, "notes_on_the_results": {"doubts": ["At the saddle none of the step's own bonds is clearly forming or breaking: each is either well beyond a bond's length or little changed by the unstable mode, in which H154 moves most. So it's either a very loose saddle or that of another motion on the way, such as a group's turning. Values that rest on it are this path's, and a better path may lie lower."]}, "run_times": ["search for the step's paths with the learned potential PET-MAD and D3(BJ) (159 atoms): 18,037 s on 16 vCPUs (AMD EPYC).", "first guesses at the step's saddles with the learned potential PET-MAD and D3(BJ) (159 atoms): 786 s on 16 vCPUs (AMD EPYC).", "searches for saddles and their ends with a learned potential, and not DFT, 3 runs (159 atoms): 38 to 578 s each on one shared H100.", "relaxations with a learned potential, and not DFT, 2 runs (159 atoms): 24 to 96 s each on one shared H100.", "checks of the proposed structures with the learned potential PET-MAD and D3(BJ) (159 atoms): 380 s on 8 vCPUs (AMD EPYC).", "search for the lowest product with the learned potential PET-MAD and D3(BJ) (159 atoms): 734 s on 16 vCPUs (Intel Xeon).", "single points of a molecule or a capped cluster in HSE06-D3(BJ), ωB97M-V, r²SCAN+rVV10, in a triple-zeta basis, in PySCF, 2 runs (19 to 33 atoms): 223 to 239 s each on 16 vCPUs (AMD EPYC).", "single points of a molecule or a capped cluster in HSE06-D3(BJ), ωB97M-V, r²SCAN+rVV10, in a triple-zeta basis, in PySCF, 3 runs (52 atoms): 640 to 1,255 s each on 32 vCPUs (Intel Xeon)."]}